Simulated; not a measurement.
{"formula": "Na2Be2Si3O9", "space_group": "Pnma", "property": "band gap under pressure", "method": {"name": "r²SCAN, from cells of slightly less and more volume with the shape and atoms relaxed, at 0 K", "program": "dft", "known_error": "In our tests of r²SCAN on nine mostly stiff crystals without moments, the gap's dE/d ln V was on average 1.0 eV from the measured one and its dE/dP 7 meV per GPa, though a soft crystal's error per GPa can be many times that."}, "notes": ["The remaining notes are on the crystal's structure and ground state.", "The gap in r²SCAN is typically 20 to 30% too narrow, by our tests."], "structure": {"cell": {"a": 11.758, "b": 9.42, "c": 6.812}, "sites": [["Na", "8d", 0.1509, 0.0306, 0.1536], ["Be", "8d", 0.0697, 0.0591, 0.5945], ["Si", "4c", 0.0037, 0.25, 0.9007], ["Si", "4c", 0.2541, 0.25, 0.4741], ["Si", "4c", 0.4375, 0.25, 0.1701], ["O", "4c", 0.0261, 0.25, 0.1416], ["O", "4c", 0.3066, 0.25, 0.2488], ["O", "4c", 0.3639, 0.25, 0.6232], ["O", "8d", 0.0406, 0.6092, 0.545], ["O", "8d", 0.0534, 0.1034, 0.8184], ["O", "8d", 0.1875, 0.1031, 0.498]], "relaxed_in": "r²SCAN", "starting_structure": "a calculated one from the Materials Project"}, "values": {"gap_slope_with_pressure_meV_per_GPa": 46.0, "gap_slope_with_log_volume_eV": -3.33, "least_direct_gap_slope_with_log_volume_eV": -3.33, "hydrostatic_bulk_modulus_GPa": 72.5}, "ground_state": {"method": "r²SCAN", "program": "dft", "energy_above_hull_meV_per_atom": 5, "band_gap_eV": 5.32, "magnetic_order": "none"}, "notes_on_the_results": {"notes": ["With 2% less and more volume (steps of 0.02 in ln V), and the shape and atoms relaxed, the pressure changes by +1.50 and −1.40 GPa, which is a bulk modulus of 72.5 GPa. Each 1% of volume changes a by 0.36%, b by 0.19% and c by 0.45%.", "The r²SCAN gap changes by +68 meV when squeezed and by −65 meV when stretched, so dE/d ln V is −3.33 eV and dE/dP is 46.0 meV per GPa.", "The gap stays direct, so the least direct gap has nearly the same slope."]}, "run_times": {"this_property": ["r²SCAN relaxation in a fixed cell, 6 runs (64 atoms, 48 k-points): from 30 s (2 steps) to 73 s (5 steps) on 16 vCPUs, summing to 4.9 min.", "r²SCAN single point with band energies, 3 runs (64 atoms, 12 k-points, bands at 68 k-points): 37 to 58 s each on 16 vCPUs (Intel Xeon), summing to 2.3 min.", "Together these used 1.9 vCPU-hours."]}}